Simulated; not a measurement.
{"formula": "DyNbO4", "space_group": "I4_1/a", "property": "point defect", "of": {"defect": "W on Nb's site"}, "method": {"name": "DD-RSH-CAM supercell at one k-point, with the atoms held where r²SCAN left them after a search in PBEsol, and corrected for its size, with a higher spin's energy counted from its closed shell's by a second code", "program": "VASP 6.6.1, with our DFT code for the band gap and the permittivities, our DFT code for the energy of a higher spin against its closed shell, and pydefect 0.10.1 for the correction", "known_error": "Seventeen donors' levels were 0.19 eV from measured ones on average, but the six deeper than 0.1 eV were 0.4 off and the worst 1.7. None of those checks against measurement had a state whose energy was counted from its closed shell's by a second code, as one is here."}, "notes": ["Charges from +1 to −1 were calculated, in a supercell of 60 atoms whose images lie 9.9 Å apart. There, at one mean-value k-point, away from Γ, VASP relaxed ten defect structures with PBEsol, and then, with r²SCAN, the best at each charge that the defect held. A relaxation stops, often at its first step in the second functional, once it is predicted to gain under 4 meV more in the first or 8 meV in the second, and that gain is counted. One that runs out of steps may have up to 50 meV left. The size correction (after Kumagai and Oba) uses a static permittivity of 14 to 21 by axis.", "Where W has a partly filled d or f shell, its levels are less sure, since its structures and spins come from semilocal functionals, and a hybrid too can misplace such a shell.", "Spin–orbit coupling is left out, though it is strong in the 5d shell of W, so any level or spin that involves that shell is less sure.", "The remaining notes are on the crystal's structure and ground state.", "Dy is calculated as trivalent, with its 4f electrons held in the core, so their moment and levels are left out. Its PAW file is pslibrary's, regenerated with an added f projector that was set by agreement with VASP.", "The gap in r²SCAN is usually too narrow, but the 4f levels that are left out, above all Pr's and Tb's, can really lie inside a wide gap, and make the real one narrower still."], "caution": "Some of these results are doubtful; see the notes after them.", "structure": {"origin_choice": 2, "cell": {"a": 5.191, "c": 10.965}, "sites": [["Dy", "4a", 0, 0.25, 0.125], ["Nb", "4b", 0, 0.25, 0.625], ["O", "16f", 0.1778, 0.0003, 0.2852]], "relaxed_in": "r²SCAN", "starting_structure": "a calculated one from the Materials Project"}, "values": {"host_band_gap_eV": 6.62, "stable_charges": [1, 0, -1], "transition_levels": [{"charges": "+1/0", "above_valence_band_eV": 4.44, "below_conduction_band_eV": 2.18}, {"charges": "0/-1", "above_valence_band_eV": 5.37, "below_conduction_band_eV": 1.26}]}, "ground_state": {"method": "r²SCAN", "program": "our DFT code", "energy_above_hull_meV_per_atom": 0, "magnetic_order_without_4f_moments": "none"}, "notes_on_the_results": {"notes": ["VASP then ran DD-RSH-CAM on three of the defect's structures and on the perfect cell, with the atoms held. Those are the states that were stable in r²SCAN or might become so, with any other spin that lay lowest in PBEsol but that neither of the two could hold, and the hybrid hasn't tested any other charge. The valence-band top is the perfect cell's highest level, moved by r²SCAN's step from its k-point to the true top, and the gap of 6.6 eV is DD-RSH-CAM's by our DFT code. The 4f electrons of Dy are held in the core, so any band edge, level or trapping that they would bring is left out. DD-RSH-CAM's share of exact exchange falls from 100% at short range to 22% at long range, which is the inverse of the crystal's electronic permittivity, and is half way between at 0.3 Å. Where a band edge is made of d levels whose shell isn't full, DD-RSH-CAM's gap can be far too wide: by 1 to 3 eV in the monoxides from MnO to NiO (Liu et al., 2020, J. Phys.: Condens. Matter 32, 015502). In our tests it is 0.7 eV too wide in TiO₂, whose shell is empty, and in LiCoO₂, whose cobalt has no moment, it is 6.5 eV where HSE06 gives 4.2.", "As the Fermi level rises through the gap, the defect's charge goes from +1 to 0, then −1. (+1/0) lies 4.44 eV above the valence-band top and 2.18 eV below the conduction-band bottom. (0/−1) lies 5.37 eV above the valence-band top and 1.26 eV below the conduction-band bottom.", "At a charge of +1, it has 4 O at 1.81 Å, where Nb had 4 O at 1.87 Å. At a charge of 0, with one unpaired electron and 87% of the atoms' spin on one W, it has 4 O at 1.86 to 1.89 Å, where Nb had 4 O at 1.87 Å. At a charge of −1, with two unpaired electrons and 78% of the atoms' spin on one Nb and one W, it has 4 O at 1.86 to 1.91 Å, where Nb had 4 O at 1.87 Å, and lies 0.3 Å off the site.", "Where a closed shell's last filled and first empty orbitals lay close in energy and were at least partly localised, our DFT code relaxed it in r²SCAN both without spin and as a triplet. For the charge of −1, where they lay 0.18 eV apart, the triplet was then relaxed in VASP too, and there it lies 0.42 eV lower than the closed shell, and so takes its place. Our DFT code then ran DD-RSH-CAM on both spins, each held at its own structure in r²SCAN. The higher spin's energy is VASP's for the closed shell plus our DFT code's difference, and its atoms' spins are our DFT code's, by Hirshfeld's partition. In DD-RSH-CAM the triplet at −1 is 1.17 eV lower than the closed shell, and takes its place. No state with opposed spins and no net moment was sought.", "Each charge's spin was chosen at a k-point that splits degenerate levels, and in PBEsol unless another came close there or a triplet was run as above, so a higher one may be the true one. Only the nearest neighbours are listed, so longer bonds may be left out.", "In the study in r²SCAN, the last electron at a charge of −1 is bound hardly more deeply, if at all, than one that traps itself in the perfect crystal, which gains 0.70 eV with its self-interaction avoided. So it may belong or pass to the host, and that charge may not be stable.", "Another form of this crystal is 3 meV per atom lower, so this one may be unstable to a distortion that this supercell can't hold."]}, "run_times": {"this_property": ["Our DFT code, r²SCAN DFPT permittivity and Born charges with their ground state (12 atoms, 75 k-points): 2.4 min on 4 vCPUs (Intel Xeon Platinum 8259CL).", "Our DFT code, RPA@r²SCAN dielectric matrix at one q-point with its ground state (12 atoms, 9 k-points, 1,326 empty bands, 150 eV screening cutoff): 12 s on 16 vCPUs (AMD EPYC).", "Our DFT code, DD-RSH-CAM single point (12 atoms, 32 k-points): 19 s on 16 vCPUs (Intel Xeon).", "Our DFT code, DD-RSH-CAM's screened stand-in single point with band energies (12 atoms, 32 k-points, bands at 3 k-points): 29 s on 16 vCPUs (Intel Xeon).", "Our DFT code, r²SCAN single point (12 atoms, 75 k-points): 5 s on 4 vCPUs (Intel Xeon).", "Our DFT code, HSE06 single point with band energies (12 atoms, 32 k-points, bands at 3 k-points): 28 s on 16 vCPUs (AMD EPYC).", "Our DFT code, r²SCAN single point with band energies (12 atoms, 128 k-points, bands at 4 k-points): 5 s on 4 vCPUs (Intel Xeon).", "Our DFT code, r²SCAN DFPT Γ-point phonons, permittivity and Born charges with their ground state (12 atoms, 75 k-points): 5.8 min on 4 vCPUs (Intel Xeon 6975P-C).", "pydefect, finite-size charge corrections, 14 runs: 2 to 3 s each on 4 vCPUs (AMD EPYC), summing to 32 s.", "Our DFT code, r²SCAN relaxation of a supercell's atoms, to compare its spins, 2 runs (60 atoms, 1 k-point): 2.1 min (6 steps) and 8.3 min (spin-polarised, 8 steps) on 4 vCPUs (Intel Xeon).", "Our DFT code, DD-RSH-CAM single point of a supercell, to compare its spins, 2 runs (60 atoms, 1 k-point): 2.8 min and 15 min (spin-polarised) on 4 vCPUs (Intel Xeon).", "Its runs, timed or not, include those on the perfect crystal, and the semilocal search for the defect's structures."]}}